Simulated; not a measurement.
{"formula": "NpCl3", "space_group": "Cmcm", "property": "refractive index and optical absorption", "method": {"name": "r²SCAN+rVV10 by independent particles, moved to HSE06's gap, without excitons, local fields, phonons or spin–orbit coupling", "program": "dft", "known_error": "We have no test on magnets, and in our tests on 54 other crystals with direct gaps over 1.2 eV, it missed the refractive index measured below the gap by 3% on average."}, "notes": ["Spin–orbit coupling, which is left out, splits a partly filled f shell, and may change the gap and this spectrum markedly.", "The onsets share the error of HSE06's gap. We have no test on such magnets, and in our tests on four magnetic dioxides of actinides HSE06 missed the measured gap by 0.3 eV on average.", "The remaining notes are on the crystal's structure and ground state.", "A partly filled 5f shell has several states in r²SCAN, and a calculation can end in one that is up to 0.1 eV per atom above the lowest, with another gap and another ranking of the magnetic orders.", "The ground state's moments on neptunium are the spins alone, without the orbital moments that spin–orbit coupling brings. The real moments on neptunium, and their order, may be quite different, or they may vanish.", "r²SCAN puts the filled 5f levels of neptunium too high and the empty ones too low, so the real gap may be much wider than r²SCAN's, as it was by 1.5 to 2 eV in our tests of three dioxides.", "With spin–orbit coupling a gap in r²SCAN+rVV10 is usually too narrow, so it needn't be nearer the real one than the gap without.", "r²SCAN+rVV10 can choose the wrong magnetic order, or give one to a crystal that really has none."], "caution": "Some of these results are doubtful; see the notes after them.", "structure": {"cell": {"a": 4.048, "b": 11.371, "c": 8.622}, "sites": [["Np", "4c", 0, 0.2437, 0.25], ["Cl", "4c", 0, 0.5755, 0.25], ["Cl", "8f", 0, 0.1446, 0.564]], "relaxed_in": "r²SCAN+rVV10", "starting_structure": "a guess, made by putting other elements into another crystal's structure, and relaxing or resizing it with learned potentials"}, "values": {"refractive_index_at_long_wavelengths": 1.96, "electronic_permittivity": 3.84, "refractive_index_at_589_nm": 2.0, "refractive_index_at_589_nm_by_polarisation": {"along a": 2.07, "along b": 1.94, "along c": 2.0}, "birefringence_at_long_wavelengths": 0.118, "birefringence_at_589_nm": 0.135, "abbe_number": 29, "onset_of_direct_absorption_at_1_per_μm_eV": 3.47, "onset_above_band_gap_eV": 0.09, "onset_of_direct_absorption_at_10_per_μm_eV": 4.39, "direct_absorption_at_589_nm_per_μm": 0, "efficiency_of_an_ideal_solar_cell_0.5_μm_thick_by_direct_absorption_percent": 1.2}, "ground_state": {"method": "r²SCAN+rVV10", "program": "dft", "energy_above_hull_meV_per_atom": 30, "magnetic_order": "antiferromagnetic"}, "notes_on_the_results": {"notes": ["Every transition is moved up by 1.57 eV, which makes the least direct gap 3.44 eV, as in HSE06. The band gap in HSE06 is 3.38 eV, and without phonons nothing is absorbed between the two.", "The transition across r²SCAN+rVV10's least direct gap is forbidden or nearly so: its Kane energy 2|p|²/m is under 0.01 eV. No transition at that point up to 3.0 eV higher has a mean Kane energy of 1 eV.", "Some polarisation reaches 1 per μm at 3.44 eV, and at 3.54 eV all of them do, a spread of 0.10 eV. By axis, it is first reached at 3.45 eV along a, 3.50 eV along b and 3.51 eV along c.", "Up to 10 eV, the mean ε₂, smoothed by 0.1 eV, has peaks of 0.50 at 3.7 eV, 1.0 at 4.4 eV, 2.3 at 6.2 eV and 6.3 at 9.5 eV.", "In a magnet one shift for all transitions is crude, and those within an ion's own shell, which colour many such crystals, are missing. Its magnetic order, with its orbitals, has less symmetry than the given structure, and so adds to any difference between polarisations. Domains, or warmth, would average that part out. Local fields would lower the index and the absorption most for light polarised perpendicular to its layers. In our tests on four layered semiconductors, that index less the one within the layers was 0.2 to 0.6 too high, so a large birefringence may be half the real one, and a small one many times too small or of the wrong sign. With Np, spin–orbit coupling could lower the edge by anything from almost nothing to about 1.2 eV, and no value from this spectrum is corrected for that. If p, d or f levels of Np form a band edge, spin–orbit coupling mixes them, which can brighten a weak or forbidden transition, though not one that parity forbids, and can shrink the spread between polarisations. r²SCAN+rVV10 misplaces the f levels of Np, so the transitions from or to them are unreliable.", "The order of its spins splits polarisations that the given structure makes alike, so the spread of the onsets is unsure, and the birefringence may owe something to that order.", "The remaining notes are on the crystal's structure and ground state.", "The crystal lies 30 meV per atom above another structure of this formula, a measured one (COD 1536866) in space group P6_3/m.", "In its magnetic order, a distortion shifts atoms by up to 0.02 Å, which is averaged out in the structure that is given."]}, "run_times": {"this_property": ["HSE06 single point with band energies, 2 runs (16 atoms, 24 k-points, bands at 5 k-points, spin-polarised): 21 to 35 min each on 16 vCPUs (Intel Xeon).", "PBEsol+U single point, with its SCF unconverged (16 atoms, 8 k-points, spin-polarised): 58 s on 4 vCPUs (Intel Xeon).", "PBEsol+U single point, 2 runs (16 atoms, 8 k-points, spin-polarised): 20 to 56 s each on 4 vCPUs (Intel Xeon).", "PBEsol+U search for the lowest filling of the orbitals (16 atoms, 8 k-points, spin-polarised, light settings): 2.3 min on 4 vCPUs (Intel Xeon).", "r²SCAN+rVV10 single point with independent-particle optics (16 atoms, 160 k-points, 121 empty bands, k·p interpolation between the k-points, spin-polarised): 20 min on 32 vCPUs (Intel Xeon).", "r²SCAN+rVV10 single point with independent-particle optics (16 atoms, 160 k-points, 1 k-point for the optics, 76 empty bands, spin-polarised): 8.3 min on 16 vCPUs (Intel Xeon).", "Together these used 28 vCPU-hours."]}}